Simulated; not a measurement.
{"formula": "La2Zn6Ge3", "space_group": "P-62m", "property": "Raman spectrum", "method": {"name": "harmonic modes at Γ, from force constants by perturbation theory in r²SCAN", "program": "The DFT code, with our own scripts for the modes and their symmetries", "known_error": "In our tests on 8 metals, half of 23 measured Raman lines were met within 2.1%, but three were 13 to 15% off."}, "notes": ["Only a few kinds of bond are examined in naming a mode's motion, so it may also stretch others.", "The lines' areas aren't calculated.", "The k-points can move a metal's low modes far: in our tests a denser mesh raised one by half in one metal, and made a large imaginary one real in another."], "caution": "Some of these results are doubtful; see the notes after them.", "values": {"lines_allowed_by_symmetry": 13, "strongest_line_cm-1": null, "strongest_line_percent_of_area": null, "strongest_line_efficiency_1e-9_per_cm_per_sr": null, "total_efficiency_1e-9_per_cm_per_sr": null, "lines": [{"frequency_cm-1": 65, "symmetry": "E″", "kinetic_energy_and_motion": "Zn 100%"}, {"frequency_cm-1": 93, "symmetry": "E″", "kinetic_energy_and_motion": "Zn 60%, Ge 40%"}, {"frequency_cm-1": 97, "symmetry": "A1′", "kinetic_energy_and_motion": "Zn 74%, Ge 26%"}, {"frequency_cm-1": 99, "symmetry": "E′", "kinetic_energy_and_motion": "La 54%, Zn 44%"}, {"frequency_cm-1": 110, "symmetry": "E′", "kinetic_energy_and_motion": "La 51%, Zn 29%, Ge 20%"}, {"frequency_cm-1": 126, "symmetry": "E′", "kinetic_energy_and_motion": "Zn 64%, La 22%"}, {"frequency_cm-1": 152, "symmetry": "E′", "kinetic_energy_and_motion": "Zn 87%; stretches Zn–Ge"}, {"frequency_cm-1": 168, "symmetry": "E′", "kinetic_energy_and_motion": "Zn 50%, Ge 38%; stretches Zn–Ge"}, {"frequency_cm-1": 172, "symmetry": "E′", "kinetic_energy_and_motion": "Ge 50%, Zn 33%, La 17%"}, {"frequency_cm-1": 195, "symmetry": "A1′", "kinetic_energy_and_motion": "Ge 62%, Zn 38%; stretches Zn–Ge"}, {"frequency_cm-1": 207, "symmetry": "E″", "kinetic_energy_and_motion": "Ge 60%, Zn 40%; stretches Zn–Ge"}, {"frequency_cm-1": 213, "symmetry": "E′", "kinetic_energy_and_motion": "Ge 51%, Zn 48%; stretches Zn–Ge"}, {"frequency_cm-1": 243, "symmetry": "A1′", "kinetic_energy_and_motion": "Zn 88%; stretches Zn–Ge"}], "optical_modes_by_where_symmetry_allows_them": {"Raman": "3A1′ + 3E″", "infrared": "3A2″", "Raman and infrared": "7E′", "neither Raman nor infrared": "A1″ + 3A2′"}}, "structure": {"cell": {"a": 7.673, "c": 4.136}, "sites": [["La", "2c", "1/3", "2/3", 0], ["Zn", "3f", 0.1873, 0, 0], ["Zn", "3g", 0.7111, 0, 0.5], ["Ge", "3g", 0.377, 0, 0.5]], "relaxed_in": "r²SCAN", "starting_structure": "a measured one from the Crystallography Open Database"}, "ground_state": {"method": "r²SCAN", "program": "dft", "energy_above_hull_meV_per_atom": 0, "magnetic_order": "none"}, "notes_on_the_results": {"notes": ["In r²SCAN the crystal has no gap, so any laser would be in resonance.", "A separate calculation of its harmonic spectrum, by frozen waves, found no imaginary mode at its own wavevectors."]}, "run_times": {"this_property": ["r²SCAN DFPT Γ-point phonons with their ground state (11 atoms, 588 k-points): 22 min on 16 vCPUs (AMD EPYC)."]}}